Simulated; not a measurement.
{"formula": "BiSe2", "space_group": "C2/m", "property": "infrared spectrum", "method": {"name": "r²SCAN+rVV10, from the harmonic vibrations at Γ and the Born charges, with the response to a field in r²SCAN", "program": "dft", "known_error": "In our tests of r²SCAN on 200 measured infrared and Raman lines of 41 crystals, half of the frequencies were within 1.6% and nine in ten within 7%, soft ones worst, but no intensity was compared with a measurement."}, "notes": ["By symmetry, the optical modes are 6Ag + 3Bg, seen in Raman spectra alone; and 2Au + 4Bu, seen in infrared spectra alone.", "Only a few kinds of bond are examined in naming a mode's motion, so it may also stretch others.", "The lines are at their harmonic, transverse frequencies. Stability away from Γ wasn't calculated. Intensities are areas, averaged over directions and for a mole of the formula as it's written. A relative one has the largest as 100, and is null where symmetry forbids the line. Brackets give the direction of the field that is absorbed. Only the main shares of the kinetic energy are given.", "The remaining notes are on the crystal's structure and ground state.", "The ground state's two gaps alone don't show whether spin–orbit coupling has inverted the bands.", "Without spin–orbit coupling, the gap in r²SCAN+rVV10 of a compound of Pb, Bi or Po can be far wider than the real one, as it is in PbTe and Bi₂Te₃.", "With spin–orbit coupling a gap in r²SCAN+rVV10 is usually too narrow, unless the bands are inverted, so it needn't be nearer the real one than the gap without."], "caution": "Some of these results are doubtful; see the notes after them.", "structure": {"cell": {"a": 11.213, "b": 4.103, "c": 8.035, "beta": 107.4}, "sites": [["Bi", "4i", 0.1013, 0, 0.3275], ["Se", "4i", 0.351, 0, 0.3911], ["Se", "4i", 0.3903, 0, 0.9299]], "relaxed_in": "r²SCAN+rVV10", "starting_structure": "a calculated one from the Alexandria database"}, "values": {"infrared_active_lines": 6, "strongest_line_cm-1": 60, "its_intensity_km_per_mol": 478, "total_intensity_km_per_mol": 870, "highest_polar_longitudinal_frequency_cm-1": 199, "lines": [{"frequency_cm-1": 42, "symmetry": "Bg", "relative_intensity": null, "raman_active": true, "kinetic_energy": "Bi 84%, Se 16%"}, {"frequency_cm-1": 49, "symmetry": "Ag", "relative_intensity": null, "raman_active": true, "kinetic_energy": "Bi 67%, Se 33%"}, {"frequency_cm-1": 60, "symmetry": "Au (∥ b)", "relative_intensity": 100, "raman_active": false, "kinetic_energy": "Se 57%, Bi 43%", "motion": "stretches Bi–Se"}, {"frequency_cm-1": 66, "symmetry": "Bu (⊥ b)", "relative_intensity": 1, "raman_active": false, "kinetic_energy": "Se 83%, Bi 17%", "motion": "shifts Se₂ groups"}, {"frequency_cm-1": 75, "symmetry": "Bg", "relative_intensity": null, "raman_active": true, "kinetic_energy": "Se 85%", "motion": "stretches Bi–Se"}, {"frequency_cm-1": 79, "symmetry": "Ag", "relative_intensity": null, "raman_active": true, "kinetic_energy": "Bi 71%, Se 29%"}, {"frequency_cm-1": 112, "symmetry": "Au (∥ b)", "relative_intensity": 0, "raman_active": false, "kinetic_energy": "Se 100%"}, {"frequency_cm-1": 126, "symmetry": "Bu (⊥ b)", "relative_intensity": 42, "raman_active": false, "kinetic_energy": "Se 60%, Bi 40%", "motion": "stretches Bi–Se"}, {"frequency_cm-1": 134, "symmetry": "Bg", "relative_intensity": null, "raman_active": true, "kinetic_energy": "Se 99%"}, {"frequency_cm-1": 134, "symmetry": "Bu (⊥ b)", "relative_intensity": 7, "raman_active": false, "kinetic_energy": "Se 98%"}, {"frequency_cm-1": 137, "symmetry": "Ag", "relative_intensity": null, "raman_active": true, "kinetic_energy": "Se 60%, Bi 40%", "motion": "stretches Bi–Se"}, {"frequency_cm-1": 162, "symmetry": "Ag", "relative_intensity": null, "raman_active": true, "kinetic_energy": "Se 91%", "motion": "turns Se₂ groups"}, {"frequency_cm-1": 176, "symmetry": "Bu (⊥ b)", "relative_intensity": 31, "raman_active": false, "kinetic_energy": "Se 73%, Bi 27%", "motion": "stretches Bi–Se"}, {"frequency_cm-1": 191, "symmetry": "Ag", "relative_intensity": null, "raman_active": true, "kinetic_energy": "Se 87%", "motion": "stretches Bi–Se"}, {"frequency_cm-1": 264, "symmetry": "Ag", "relative_intensity": null, "raman_active": true, "kinetic_energy": "Se 100%", "motion": "stretches Se–Se"}]}, "ground_state": {"method": "r²SCAN+rVV10", "program": "dft", "energy_above_hull_meV_per_atom": 37, "magnetic_order": "none"}, "notes_on_the_results": {"notes": ["The Born charges, as means over directions and each element's atoms, are 4.79 for Bi and −2.39 for Se. A line's dipole needn't follow from the mean Born charges, since their principal values run from 3.32 to 6.64 for Bi and from −3.47 to −0.24 for Se.", "Spin–orbit coupling more than halves the gap in r²SCAN+rVV10, so these values, which leave it out, may be far off.", "The remaining notes are on the crystal's structure and ground state.", "The crystal's relaxation moved far from the starting structure.", "The crystal's relaxation began in space group P-1 with 6 atoms in the primitive cell, and ended within 0.03 Å of the higher symmetry of space group C2/m.", "Another structure of this formula, one from the Materials Project in space group C2/m too but with its atoms arranged differently, lies 22 meV per atom below the crystal."]}, "run_times": {"this_property": ["r²SCAN+rVV10 finite-difference Γ-point phonons with their ground state (6 atoms, 160 k-points): 95 s on 16 vCPUs (AMD EPYC).", "r²SCAN DFPT permittivity and Born charges with their ground state (6 atoms, 160 k-points, 972-point k-mesh for the density and further k-points of its own for the field's response): 92 s on 16 vCPUs (AMD EPYC).", "Together these used 50 vCPU-minutes."]}}